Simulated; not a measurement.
{"formula": "CaAgSb", "space_group": "Pnma", "property": "point defect", "of": {"defect": "La on Ca's site"}, "method": {"name": "r²SCAN supercell at one k-point, searched from several starting structures in PBEsol, corrected for its size, and set against HSE06's band edges", "program": "VASP 6.6.1, with our DFT code for the band edges and the permittivity, and pydefect 0.10.1 for the correction", "known_error": "Twenty donors' levels were 0.15 eV from measured ones on average, but the seven deeper than 0.1 eV were 0.4 off and the worst 1.4; formation energies were 0.5 eV off for Schottky and Frenkel pairs, nearly all in halides, and a like calculation of neutral oxygen vacancies was 0.8 eV off."}, "notes": ["Charges from +1 to −1 were calculated, in a supercell of 48 atoms whose images lie 11.5 Å apart. There, at one mean-value k-point, away from Γ, VASP relaxed eight defect structures with PBEsol, and then, with r²SCAN, the best at each charge that the defect held. A relaxation stops, often at its first step in the second functional, once it is predicted to gain under 4 meV more in the first or 8 meV in the second, and that gain is counted. One that runs out of steps may have up to 50 meV left. The size correction (after Kumagai and Oba) uses a static permittivity of 19 to 21 by axis.", "Where La has a partly filled d or f shell, its levels are less sure, since r²SCAN misplaces such a shell.", "A DX centre isn't ruled out, since the search has missed that deep state of charge −1 in other such donors. Only the nearest neighbours are listed, so longer bonds may be left out.", "The remaining notes are on the crystal's structure and ground state.", "A real form can lie above another if it is made at high pressure or temperature. DFT can also misrank two forms, as r²SCAN puts rutile above anatase, and hcp Co above bcc."], "caution": "The crystal's structure or ground state is in some doubt; see the notes after the results.", "values": {"host_band_gap_eV": 0.42, "stable_charges": [1, 0], "further_charges_may_be_stable": true, "transition_levels": [{"charges": "+1/0", "above_valence_band_eV": 0.4, "below_conduction_band_eV": 0.02, "kind": "shallow donor"}], "formation_energy_with_fermi_level_at_valence_band_top_eV": {"+1": 0.56, "0": 0.96}, "formation_energy_with_fermi_level_in_mid_gap_eV": 0.77, "growth_for_these_energies": {"favours_the_defect": "most", "chemical_potentials_from_elements_at_0_K_eV": {"La": -2.05, "Ca": -1.39}, "in_equilibrium_with": ["elemental Ag", "solid LaSb from the Materials Project"]}}, "structure": {"cell": {"a": 7.713, "b": 4.586, "c": 8.47}, "sites": [["Ca", "4c", 0.0223, 0.25, 0.1932], ["Ag", "4c", 0.1382, 0.25, 0.5634], ["Sb", "4c", 0.2566, 0.25, 0.8847]], "relaxed_in": "r²SCAN", "starting_structure": "a measured one from the Crystallography Open Database"}, "ground_state": {"method": "r²SCAN", "program": "our DFT code", "energy_above_hull_meV_per_atom": 7, "magnetic_order": "none"}, "notes_on_the_results": {"notes": ["Aligned by the mean electrostatic potential, HSE06's valence-band top lies 0.16 eV below r²SCAN's, and its conduction-band bottom 0.09 eV above r²SCAN's, whose gap is 0.16 eV with the supercell's settings. These values leave out spin–orbit coupling, which narrows the ground state's gap by 0.07 eV. Unless it is said below, a deep level stays put while those edges move, so its depth changes by that edge's shift.", "The level (+1/0) is shallow: no deeper state of its electron was found by a search that began in PBEsol, and a hydrogen-like model with a calculated band mass of 0.55 free-electron masses binds it by roughly 0.018 eV.", "At a charge of +1, it has 5 Sb at 3.22 to 3.30 Å and 6 Ag at 3.34 to 3.67 Å, where Ca had 5 Sb at 3.18 to 3.29 Å and 6 Ag at 3.26 to 3.67 Å.", "The remaining notes are on the crystal's structure and ground state.", "The crystal lies 7 meV per atom above another structure of this formula, one built by analogy with a form of CaAgAs, in space group P-62m.", "In r²SCAN, a gap as narrow as this crystal's is often half the real one, or less."]}, "run_times": {"this_property": ["Our DFT code, r²SCAN single point (12 atoms, 45 k-points): 9 s on 4 vCPUs (AMD EPYC).", "Our DFT code, HSE06 single point with band energies, 4 runs (12 atoms, 54 k-points): from 2.4 min (bands at 4 k-points) to 4.7 min (bands at 13 k-points) on 16 vCPUs (AMD EPYC), summing to 13 min.", "Our DFT code, r²SCAN single point with band energies (12 atoms, 72 k-points, bands at 4 k-points): 13 s on 4 vCPUs (AMD EPYC).", "Our DFT code, r²SCAN DFPT Γ-point phonons, permittivity and Born charges with their ground state (12 atoms, 144 k-points, further k-points of its own for the field's response): 4.0 min on 16 vCPUs (AMD EPYC).", "pydefect, finite-size charge corrections, 7 runs: 3 s each on 4 vCPUs (AMD EPYC), summing to 21 s.", "Its runs, timed or not, include those on the perfect crystal, and any on an element, but not those behind its hull of competing phases."]}}